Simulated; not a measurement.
{"formula": "C10H12Br2CuN4O2", "space_group": "P-1", "property": "phonon spectrum", "method": {"name": "harmonic phonons by finite displacements in r²SCAN+rVV10", "program": "The DFT code for the forces and phonopy 4.13 for the interpolation, with our own scripts for the force constants and sums", "known_error": "In our tests of r²SCAN on magnetic insulators, mostly with a U, the highest optical frequency at Γ, without any longitudinal shift, was typically 1% from the measured one and at worst 35% (17 crystals), and the entropy, which lacks the spins' part, up to 22% too low (4)."}, "notes": ["The force constants are from frozen waves at 8 distinct wavevectors, on a superlattice that is at least 7 Å across.", "The LO–TO splitting is from Born charges and ε∞ found by perturbation theory with PBEsol+U, on the crystal as relaxed in PBEsol+U, with a U of 7 eV on Cu, so the longitudinal modes and the highest frequency are less sure than the rest.", "The optical frequencies at Γ are without the shift of the longitudinal modes.", "The sums over the modes are given whether or not the crystal survives to each temperature, and leave out anharmonicity, thermal expansion and the spins' part.", "The low modes, which move whole molecules or free atoms against one another, weren't tested against measurement.", "An instability between the calculated wavevectors could be missed, as could a weak one to a uniform strain.", "The Debye temperature is that of a Debye spectrum with the same mean frequency, and can lie far from the usual one, which rests on the sound waves.", "The dispersion's lines are in the reciprocal axes of the conventional cell, and run from Γ up to the wave that doubles the primitive cell. A point with * is interpolated, which is least sure for the lowest branches, and can make a real mode imaginary. At ζ = 0 the longitudinal modes have their shift for that direction. On a superlattice under 10 Å across, a low mode with * can be off by half or more, as one was in our test of HfVGe. Only the lowest and the highest modes are listed, and … stands for the rest.", "Wavevectors q are in the reciprocal axes of the conventional cell.", "The remaining notes are on the crystal's structure and ground state.", "r²SCAN binds monovalent Cu in halides too weakly against divalent Cu and the metal, by 0.3 to 0.5 eV for each Cu atom in our tests against measurement. So it makes the real CuCl, CuBr and CuI unstable, and halides with less Cu too stable.", "Without a U, the gap in r²SCAN+rVV10 of a compound with moments on an open d shell can be several times too narrow.", "r²SCAN+rVV10 can choose the wrong magnetic order, or give one to a crystal that really has none."], "caution": "Some of these results are doubtful; see the notes after them.", "structure": {"cell": {"a": 3.866, "b": 7.376, "c": 11.442, "alpha": 88.67, "beta": 88.05, "gamma": 81.06}, "sites": [["Cu", "1a", 0, 0, 0], ["C", "2i", 0.0138, 0.4327, 0.7501], ["C", "2i", 0.0396, 0.3295, 0.8526], ["C", "2i", 0.1347, 0.9085, 0.244], ["C", "2i", 0.1709, 0.7972, 0.3454], ["C", "2i", 0.309, 0.762, 0.5447], ["O", "2i", 0.2887, 0.8709, 0.4386], ["N", "2i", 0.0333, 0.843, 0.146], ["N", "2i", 0.0927, 0.6287, 0.3496], ["H", "2i", 0.0814, 0.57, 0.7495], ["H", "2i", 0.0562, 0.7198, 0.5663], ["H", "2i", 0.1229, 0.3812, 0.9329], ["H", "2i", 0.1922, 0.0475, 0.2425], ["H", "2i", 0.3813, 0.8511, 0.611], ["H", "2i", 0.5074, 0.6404, 0.5351], ["Br", "2i", 0.4342, 0.7737, 0.9038]], "relaxed_in": "r²SCAN+rVV10", "starting_structure": "a measured one from the Crystallography Open Database"}, "values": {"has_imaginary_modes": null, "highest_frequency_cm-1": 3218, "optical_frequencies_at_gamma_cm-1": [36, 52, 58, 68, 76, 78, 93, 95, 112, 121, 123, 130, 134, 141, 173, 180, 193, 201, 227, 236, 242, 251, 258, 279, 291, 293, 450, 453, 470, 472, 572, 576, 635, 637, 665, 670, 755, 758, 846, 854, 862, 867, 905, 906, 978, 982, 1021, 1022, 1028, 1033, 1099, 1099, 1159, 1160, 1171, 1176, 1199, 1205, 1273, 1275, 1314, 1317, 1337, 1341, 1419, 1429, 1453, 1458, 1465, 1471, 1500, 1504, 1504, 1510, 1557, 1560, 1617, 1621, 3037, 3038, 3120, 3122, 3162, 3162, 3164, 3164, 3188, 3188, 3216, 3217], "highest_longitudinal_frequency_at_gamma_cm-1": 3218, "frequencies_at_zone_boundary_cm-1": {"q = (0, 0, 1/2)": [14, 29, 32, 38, 41, 51, 65, 73, 91, 102, 103, 109, 115, 118, 124, 136, 141, 168, 183, 189, 202, 232, 232, 245, 254, 258, 283, 287, 293, 450, 452, 471, 471, 573, 576, 636, 637, 667, 669, 755, 758, 846, 853, 862, 867, 905, 906, 978, 982, 1022, 1024, 1028, 1035, 1097, 1103, 1159, 1160, 1173, 1176, 1200, 1203, 1274, 1276, 1315, 1317, 1343, 1346, 1424, 1431, 1453, 1459, 1466, 1471, 1500, 1504, 1508, 1510, 1558, 1564, 1621, 1622, 3037, 3038, 3121, 3122, 3162, 3162, 3164, 3165, 3188, 3189, 3215, 3217], "q = (0, 1/2, 1/2)": [19, 28, 42, 46, 54, 57, 58, 67, 92, 99, 102, 103, 111, 121, 126, 135, 139, 172, 182, 187, 205, 227, 232, 243, 249, 269, 279, 288, 294, 451, 454, 468, 474, 572, 577, 635, 637, 665, 669, 755, 757, 847, 855, 860, 867, 904, 905, 978, 982, 1021, 1024, 1029, 1032, 1097, 1098, 1158, 1161, 1174, 1176, 1201, 1205, 1272, 1277, 1318, 1321, 1340, 1344, 1417, 1425, 1455, 1456, 1468, 1470, 1497, 1505, 1505, 1509, 1553, 1562, 1620, 1621, 3037, 3038, 3120, 3122, 3162, 3162, 3164, 3164, 3188, 3188, 3215, 3217], "q = (0, 1/2, 0)": [24, 33, 44, 49, 52, 58, 66, 70, 81, 92, 97, 105, 114, 117, 135, 136, 145, 167, 178, 188, 203, 224, 235, 245, 255, 266, 284, 285, 292, 452, 454, 471, 472, 572, 577, 633, 640, 665, 669, 754, 758, 847, 854, 864, 864, 904, 905, 978, 982, 1021, 1024, 1029, 1033, 1095, 1100, 1157, 1161, 1174, 1175, 1199, 1208, 1273, 1276, 1317, 1322, 1337, 1344, 1419, 1424, 1454, 1457, 1468, 1470, 1497, 1505, 1505, 1509, 1554, 1562, 1617, 1623, 3037, 3038, 3120, 3122, 3162, 3162, 3164, 3164, 3188, 3188, 3215, 3217], "q = (1/2, 0, 1/2)": [25, 55, 56, 63, 66, 76, 85, 92, 97, 101, 104, 107, 120, 122, 143, 163, 165, 177, 185, 197, 208, 216, 225, 241, 254, 258, 259, 292, 299, 454, 456, 467, 472, 574, 578, 635, 638, 665, 668, 759, 760, 849, 853, 862, 862, 906, 910, 980, 984, 1020, 1020, 1027, 1029, 1095, 1100, 1162, 1164, 1173, 1174, 1200, 1205, 1273, 1274, 1314, 1314, 1334, 1337, 1415, 1416, 1462, 1463, 1475, 1476, 1477, 1490, 1501, 1512, 1554, 1557, 1617, 1618, 3038, 3038, 3122, 3124, 3162, 3162, 3164, 3165, 3188, 3188, 3216, 3217], "q = (1/2, 0, 0)": [29, 47, 53, 71, 71, 75, 79, 90, 98, 103, 107, 111, 116, 121, 136, 159, 167, 181, 190, 198, 207, 219, 222, 243, 247, 258, 264, 286, 304, 453, 457, 469, 471, 574, 577, 636, 637, 665, 669, 759, 759, 849, 852, 861, 864, 906, 910, 980, 984, 1019, 1020, 1028, 1029, 1097, 1098, 1162, 1164, 1173, 1174, 1200, 1205, 1273, 1274, 1314, 1314, 1334, 1337, 1415, 1416, 1462, 1463, 1475, 1476, 1477, 1490, 1501, 1511, 1556, 1556, 1617, 1618, 3038, 3038, 3122, 3124, 3162, 3162, 3165, 3165, 3188, 3188, 3216, 3217], "q = (1/2, 1/2, 0)": [34, 49, 52, 58, 70, 71, 85, 92, 95, 99, 112, 113, 115, 118, 138, 159, 173, 178, 190, 203, 204, 218, 224, 242, 244, 254, 267, 292, 298, 453, 456, 468, 472, 574, 578, 636, 636, 665, 668, 757, 761, 848, 854, 860, 864, 906, 909, 979, 983, 1018, 1021, 1028, 1030, 1096, 1099, 1162, 1165, 1173, 1175, 1200, 1205, 1273, 1273, 1314, 1316, 1336, 1336, 1414, 1418, 1458, 1468, 1469, 1476, 1484, 1491, 1502, 1506, 1555, 1556, 1617, 1619, 3038, 3038, 3122, 3124, 3162, 3163, 3164, 3165, 3188, 3188, 3215, 3217], "q = (1/2, 1/2, 1/2)": [38, 52, 56, 65, 66, 70, 72, 91, 91, 103, 107, 110, 123, 124, 136, 162, 169, 181, 187, 199, 212, 219, 222, 241, 243, 253, 270, 286, 304, 453, 456, 469, 470, 574, 578, 635, 638, 664, 669, 756, 761, 848, 855, 860, 864, 906, 909, 979, 983, 1018, 1021, 1029, 1030, 1097, 1097, 1162, 1165, 1174, 1175, 1200, 1205, 1272, 1275, 1314, 1316, 1336, 1336, 1415, 1416, 1459, 1468, 1469, 1476, 1484, 1491, 1502, 1505, 1553, 1557, 1618, 1618, 3038, 3038, 3122, 3124, 3162, 3163, 3165, 3165, 3188, 3188, 3216, 3217]}, "dispersion_cm-1": {"(ζ, 0, 0)": {"ζ = 0": [0, 0, 0, 37, 58, 59, 68, 76, 81, 93, 95, 112, 121, 125, 130, 134, 141, "…", 3164, 3164, 3188, 3188, 3215, 3217], "ζ = 1/4*": [20, 36, 49, 59, 63, 73, 80, 82, 86, 93, 102, 114, 120, 127, 137, "…", 3165, 3188, 3188, 3215, 3217], "ζ = 1/2": [29, 47, 53, 71, 71, 75, 79, 91, 98, 103, 107, 111, 116, 121, 136, "…", 3165, 3188, 3188, 3216, 3217]}, "(0, ζ, 0)": {"ζ = 0": [0, 0, 0, 37, 53, 58, 68, 76, 80, 93, 95, 112, 121, 123, 131, 134, 141, "…", 3164, 3165, 3188, 3188, 3215, 3217], "ζ = 1/4*": [17, 25, 32, 38, 54, 58, 68, 74, 80, 90, 95, 111, 118, 120, 131, "…", 3165, 3188, 3188, 3215, 3217], "ζ = 1/2": [24, 33, 44, 49, 52, 58, 66, 70, 81, 92, 97, 105, 114, 117, 135, "…", 3164, 3165, 3188, 3188, 3215, 3217]}, "(0, 0, ζ)": {"ζ = 0": [0, 0, 0, 36, 53, 58, 68, 76, 78, 93, 95, 112, 121, 124, 131, 134, 141, "…", 3164, 3188, 3188, 3215, 3217], "ζ = 1/4*": [9, 17, 30, 34, 48, 55, 66, 72, 89, 94, 100, 110, 119, 121, 127, "…", 3165, 3188, 3188, 3215, 3217], "ζ = 1/2": [14, 29, 31, 38, 41, 51, 65, 73, 91, 102, 103, 109, 115, 118, 124, "…", 3165, 3188, 3189, 3215, 3217]}}, "density_of_states": {"bin_width_cm-1": 200, "percent_of_modes": [21, 10, 6, 6, 9, 12, 8, 13, 2, 0, 0, 0, 0, 0, 0, 11, 2]}, "mean_frequency_cm-1": 1062, "mean_frequency_by_element_cm-1": {"Cu": 172, "C": 847, "O": 566, "N": 722, "H": 1671, "Br": 98}, "debye_temperature_of_the_mean_frequency_K": 2037, "widest_gap_cm-1": 1412, "branch_groups": [{"branches": 29, "range_cm-1": [0, 304], "kinetic_energy_percent": {"C": 32, "Br": 21, "H": 15, "N": 12, "Cu": 10}}, {"branches": 2, "range_cm-1": [450, 457], "kinetic_energy_percent": {"N": 42, "C": 36, "H": 20}}, {"branches": 2, "range_cm-1": [467, 474], "kinetic_energy_percent": {"C": 48, "N": 26, "O": 14, "H": 12}}, {"branches": 2, "range_cm-1": [572, 578], "kinetic_energy_percent": {"C": 55, "N": 29, "H": 10}}, {"branches": 2, "range_cm-1": [633, 640], "kinetic_energy_percent": {"C": 39, "O": 39, "H": 11, "N": 11}}, {"branches": 2, "range_cm-1": [664, 671], "kinetic_energy_percent": {"N": 47, "C": 45}}, {"branches": 2, "range_cm-1": [754, 761], "kinetic_energy_percent": {"C": 42, "H": 31, "N": 27}}, {"branches": 4, "range_cm-1": [846, 867], "kinetic_energy_percent": {"C": 40, "H": 39, "N": 13}}, {"branches": 2, "range_cm-1": [904, 910], "kinetic_energy_percent": {"H": 66, "C": 33}}, {"branches": 2, "range_cm-1": [978, 984], "kinetic_energy_percent": {"H": 70, "C": 30}}, {"branches": 4, "range_cm-1": [1018, 1036], "kinetic_energy_percent": {"C": 46, "N": 24, "O": 22}}, {"branches": 2, "range_cm-1": [1095, 1103], "kinetic_energy_percent": {"H": 40, "C": 36, "N": 23}}, {"branches": 4, "range_cm-1": [1157, 1177], "kinetic_energy_percent": {"H": 68, "C": 27}}, {"branches": 2, "range_cm-1": [1199, 1208], "kinetic_energy_percent": {"H": 70, "C": 23}}, {"branches": 2, "range_cm-1": [1272, 1277], "kinetic_energy_percent": {"C": 51, "N": 34, "H": 12}}, {"branches": 2, "range_cm-1": [1313, 1322], "kinetic_energy_percent": {"H": 69, "C": 15, "N": 15}}, {"branches": 2, "range_cm-1": [1334, 1348], "kinetic_energy_percent": {"C": 57, "H": 24, "O": 13}}, {"branches": 2, "range_cm-1": [1414, 1431], "kinetic_energy_percent": {"H": 55, "C": 34, "N": 11}}, {"branches": 8, "range_cm-1": [1453, 1512], "kinetic_energy_percent": {"H": 72, "C": 21}}, {"branches": 2, "range_cm-1": [1553, 1567], "kinetic_energy_percent": {"C": 54, "N": 40}}, {"branches": 2, "range_cm-1": [1617, 1625], "kinetic_energy_percent": {"C": 77, "H": 12, "N": 11}}, {"branches": 2, "range_cm-1": [3037, 3038], "kinetic_energy_percent": {"H": 98}}, {"branches": 2, "range_cm-1": [3120, 3124], "kinetic_energy_percent": {"H": 90}}, {"branches": 4, "range_cm-1": [3162, 3165], "kinetic_energy_percent": {"H": 91}}, {"branches": 2, "range_cm-1": [3188, 3189], "kinetic_energy_percent": {"H": 92}}, {"branches": 2, "range_cm-1": [3215, 3218], "kinetic_energy_percent": {"H": 91}}], "zero_point_energy_meV_per_atom": 197.4, "vibrational_free_energy_meV_per_atom": {"50 K": 197, "100 K": 195, "200 K": 188, "298 K": 176, "600 K": 121, "1000 K": 9}, "vibrational_entropy_J_per_K_mol_atoms": {"50 K": 1.9, "100 K": 4.8, "200 K": 9.4, "298 K": 13.0, "600 K": 22.2, "1000 K": 31.3}, "isochoric_heat_capacity_J_per_K_mol_atoms": {"50 K": 2.9, "100 K": 5.4, "200 K": 8.1, "298 K": 10.3, "600 K": 15.9, "1000 K": 19.8}, "isochoric_specific_heat_at_298_K_J_per_g_K": 0.721, "mean_on_site_force_constant_N_per_m": {"Cu": 150, "C": 820, "O": 491, "N": 630, "H": 232, "Br": 59}, "rms_displacement_along_one_axis_at_298_K_Å": null, "rms_displacement_along_one_axis_at_0_K_Å": null, "rms_displacement_by_axis_at_298_K_Å": null}, "ground_state": {"method": "r²SCAN+rVV10", "program": "dft", "energy_above_hull_meV_per_atom": 281, "magnetic_order": "antiferromagnetic"}, "notes_on_the_results": {"notes": ["The mode of 14 cm⁻¹ at q = (0, 0, 1/2) is within the calculation's noise of zero, and so might be imaginary.", "The zone's boundary is listed only where a wave doubles the cell. The softest mode there has 44% of its kinetic energy on Br, 26% on Cu, 17% on C and 10% on N, and moves the atoms mostly along a.", "A mode at Γ or on the zone's boundary is too soft, beside the calculation's noise, to be sure of its frequency or that it's real, so the displacements are unsettled and may be far off, and the sums at 50 to 200 K are less sure than the rest.", "The forces are those of its calculated antiferromagnetic order at 0 K."]}, "run_times": {"this_property": ["r²SCAN+rVV10 single point, 433 runs (spin-polarised): from 18 s to 3.8 min (both of those: 62 atoms, 48 k-points) on 16 vCPUs, summing to 7.4 h.", "PBEsol+U single point, 2 runs (62 atoms, 18 k-points, spin-polarised): 13 to 18 s each on 16 vCPUs (Intel Xeon).", "PBEsol+U search for the lowest filling of the orbitals (62 atoms, 4 k-points, spin-polarised, light settings): 9 s on 4 vCPUs (AMD EPYC).", "PBEsol+U relaxation, 3 runs (62 atoms, spin-polarised): from 21 s (32 k-points, 2 steps) to 79 s (32 k-points, 18 steps) on 16 vCPUs (AMD EPYC), summing to 2.2 min.", "PBEsol+U single point with band energies, 2 runs (62 atoms, 60 k-points, spin-polarised): 35 s (bands at 38 k-points) and 45 s (bands at 65 k-points) on 16 vCPUs (AMD EPYC).", "PBEsol+U DFPT permittivity and Born charges with their ground state (62 atoms, 48 k-points, further k-points of its own for the field's response, spin-polarised): 4.0 min on 16 vCPUs (AMD EPYC).", "phonopy, phonon spectrum and thermal properties from given force constants (31 atoms): 15 s on 4 vCPUs (AMD EPYC).", "phonopy, phonon density of states from given force constants (31 atoms): 7 s on 4 vCPUs (AMD EPYC).", "phonopy, phonon dispersion from given force constants (31 atoms): 2 s on 4 vCPUs (AMD EPYC).", "Together these used 120 vCPU-hours."]}}